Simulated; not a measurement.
{"formula": "CsRb2TlBr4", "space_group": "P2/m", "property": "refractive index and optical absorption", "method": {"name": "r²SCAN+rVV10 by independent particles, moved to HSE06's gap, without excitons, local fields, phonons or spin–orbit coupling", "program": "dft", "known_error": "In our tests on 54 crystals with direct gaps over 1.2 eV, it missed the refractive index measured below the gap by 3% on average, while Abbe numbers were about a quarter too high, and absorption near the edge was often only half the measured."}, "notes": ["If p, d or f levels of Tl form a band edge, spin–orbit coupling mixes them, which can shrink the spread between polarisations.", "The onsets share the error of HSE06's gap. In our tests on ten halides of Tl or Pb, HSE06 without spin–orbit coupling missed the measured gap by 0.3 eV on average, either way.", "In our tests on five halides of Tl or Pb, HSE06's gap with the coupling was 0.4 to 1.0 eV narrower than the measured one.", "Coordinates of k are in the reciprocal axes of the conventional cell.", "The remaining notes are on the crystal's structure and ground state.", "Without spin–orbit coupling, the gap in r²SCAN+rVV10 of a halide of Tl or Pb is typically about 10% too narrow.", "With spin–orbit coupling a gap in r²SCAN+rVV10 is usually too narrow, so it needn't be nearer the real one than the gap without."], "caution": "Some of these results are doubtful; see the notes after them.", "values": {"refractive_index_at_long_wavelengths": 1.74, "electronic_permittivity": 3.02, "refractive_index_at_589_nm": 1.78, "birefringence_at_long_wavelengths": 0.009, "birefringence_at_589_nm": 0.01, "abbe_number": 26, "onset_of_direct_absorption_at_1_per_μm_eV": 4.77, "onset_above_band_gap_eV": 0.08, "onset_of_direct_absorption_at_10_per_μm_eV": 5.27, "direct_absorption_at_589_nm_per_μm": 0, "efficiency_of_an_ideal_solar_cell_0.5_μm_thick_by_direct_absorption_percent": 0.0}, "structure": {"cell": {"a": 8.413, "b": 4.859, "c": 8.446, "beta": 109.34}, "sites": [["Cs", "1a", 0, 0, 0], ["Rb", "1f", 0, 0.5, 0.5], ["Rb", "1g", 0.5, 0, 0.5], ["Tl", "1e", 0.5, 0.5, 0], ["Br", "2m", 0.2608, 0, 0.7501], ["Br", "2n", 0.2647, 0.5, 0.2578]], "relaxed_in": "r²SCAN+rVV10", "starting_structure": "a calculated one from the Alexandria database"}, "ground_state": {"method": "r²SCAN+rVV10", "program": "dft", "energy_above_hull_meV_per_atom": 31, "magnetic_order": "none"}, "notes_on_the_results": {"notes": ["Every transition is moved up by 0.56 eV, which makes the least direct gap 4.73 eV, as in HSE06. The band gap in HSE06 is 4.69 eV, and without phonons nothing is absorbed between the two.", "The transition across r²SCAN+rVV10's least direct gap, at the zone-boundary point k = (0.5, 0, 0), is allowed: its Kane energy 2|p|²/m is 1.27 eV, as a mean over polarisations.", "Some polarisation reaches 1 per μm at 4.74 eV, and at 5.12 eV all of them do, a spread of 0.38 eV. The first polarisation lies nearly perpendicular to the bc plane and the last along b, 90° apart.", "Up to 12 eV, the mean ε₂, smoothed by 0.1 eV, has peaks of 4.8 at 6.2 eV and 3.3 at 9.5 eV.", "Spin–orbit coupling, which is left out, narrows the least direct gap by 0.27 eV, and may move the onsets by as much."]}, "run_times": {"this_property": ["HSE06 single point with band energies (8 atoms, 16 k-points, bands at 2 k-points): 6 s on 16 vCPUs (AMD EPYC).", "r²SCAN+rVV10 single point with independent-particle optics (8 atoms, 54 k-points, 89 bands, k·p interpolation between the k-points): 39 s on 4 vCPUs (Intel Xeon).", "r²SCAN+rVV10 single point with independent-particle optics (8 atoms, 54 k-points, 1 k-point for the optics, 25 empty bands): 37 s on 4 vCPUs (Intel Xeon).", "Together these used 6.7 vCPU-minutes."]}}